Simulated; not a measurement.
{"formula": "Sr3AgAu3", "space_group": "C2/m", "property": "electric field gradients and quadrupole couplings", "method": {"name": "r²SCAN", "program": "dft", "known_error": "These runs use's own PAW data, which differ from the ground state's."}, "notes": ["The gradients are for atoms at rest. Vzz is the tensor's principal value of largest size. A coupling is the size of eQVzz/h, for the isotope's tabulated quadrupole moment Q (Stone, IAEA, INDC(NDS)-0833, 2021). A site's number counts its element's sites in the structure's order.", "Spin–orbit coupling is left out, which can move the gradients at and beside Au. In our tests it moved some heavy elements' by next to nothing, and Bi's in Bi₂Se₃ by over half."], "caution": "Some of these results are doubtful; see the notes after them.", "structure": {"cell": {"a": 11.575, "b": 4.51, "c": 15.784, "beta": 109.2}, "sites": [["Sr", "4i", 0.0366, 0, 0.39], ["Sr", "4i", 0.1039, 0, 0.9223], ["Sr", "4i", 0.2437, 0, 0.233], ["Ag", "4i", 0.2643, 0, 0.6091], ["Au", "4i", 0.3721, 0, 0.4553], ["Au", "4i", 0.3875, 0, 0.9219], ["Au", "4i", 0.4712, 0, 0.7682]], "relaxed_in": "r²SCAN", "starting_structure": "a calculated one from the Alexandria database"}, "values": {"sites": {"Sr1": {"Vzz_1e21_V_per_m2": -2.57, "asymmetry": 1.0, "isotope": "87Sr", "quadrupole_coupling_size_MHz": 19.0, "highest_NQR_line_MHz": 2.89}, "Sr2": {"Vzz_1e21_V_per_m2": 1.5, "asymmetry": 0.83, "isotope": "87Sr", "quadrupole_coupling_size_MHz": 11.1, "highest_NQR_line_MHz": 1.74}, "Sr3": {"Vzz_1e21_V_per_m2": 1.39, "asymmetry": 0.56, "isotope": "87Sr", "quadrupole_coupling_size_MHz": 10.3, "highest_NQR_line_MHz": 1.67}, "Ag": {"Vzz_1e21_V_per_m2": 5.7, "asymmetry": 0.29}, "Au1": {"Vzz_1e21_V_per_m2": 16.4, "asymmetry": 0.85, "Vzz_axis": "at 84° to its shortest bond (to Ag)", "isotope": "197Au", "quadrupole_coupling_size_MHz": 217, "highest_NQR_line_MHz": 121}, "Au2": {"Vzz_1e21_V_per_m2": 10.1, "asymmetry": 0.53, "Vzz_axis": "along b", "isotope": "197Au", "quadrupole_coupling_size_MHz": 134, "highest_NQR_line_MHz": 70.0}, "Au3": {"Vzz_1e21_V_per_m2": 13.7, "asymmetry": 0.99, "isotope": "197Au", "quadrupole_coupling_size_MHz": 181, "highest_NQR_line_MHz": 104}}}, "ground_state": {"method": "r²SCAN", "program": "dft", "energy_above_hull_meV_per_atom": 18, "magnetic_order": "none"}, "notes_on_the_results": {"notes": ["By Löwdin's projections in the DFT code, Au1's d orbitals hold 9.74 electrons, and dxy + dx²−y² − (dxz + dyz)/2 − dz² is 0.00, with z along the axis of Vzz; Au2's d orbitals hold 9.72 electrons, and dxy + dx²−y² − (dxz + dyz)/2 − dz² is 0.00, with z along the axis of Vzz; Au3's d orbitals hold 9.72 electrons, and dxy + dx²−y² − (dxz + dyz)/2 − dz² is 0.00, with z along the axis of Vzz. These counts move charge from anions to cations, so they compare only between sites with like neighbours, and to about 0.03 electron. A positive imbalance makes Vzz more positive, but uneven p orbitals, which aren't counted, often outweigh it.", "The gradient at Au1, Au2 and Au3 is less sure than the known error says. Those of linear gold(I) were 11 to 38% too small, and those of square-planar gold(III) up to 1.9 mm/s off, most of all where the measured one is near zero.", "At Sr1, Sr2, Sr3 and Ag, a coarser mesh of k-points may change the gradient by up to a quarter, or by 0.04 × 10²¹ V/m² where it is small.", "Where the asymmetry is near 1, Vzz's sign and axis say little."]}, "run_times": {"this_property": ["r²SCAN single point with electric field gradients (14 atoms, 540 k-points): 91 s on 16 vCPUs (Intel Xeon).", "r²SCAN single point with electric field gradients on a coarser k-mesh as a check (14 atoms, 288 k-points): 92 s on 4 vCPUs (Intel Xeon).", "r²SCAN single point (14 atoms, 288 k-points): 31 s on 16 vCPUs (AMD EPYC).", "Together these used 39 vCPU-minutes."]}}